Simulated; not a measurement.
{"formula": "NaSr3TaS6", "space_group": "R-3c", "property": "spin–orbit splittings at the band edges", "method": {"name": "r²SCAN with spin–orbit coupling", "program": "dft", "known_error": "In our tests on 11 semiconductors with no atom heavier than tellurium, r²SCAN's split-off energies were typically 5% under the measured ones (in Carrier and Wei, arXiv:cond-mat/0403409), while its gaps are usually too narrow, and its spin splittings have had only one test against measurement (Sakano et al., arXiv:1205.3005)."}, "notes": ["The bands, and so the gap, were made self-consistent with spin–orbit coupling, with no atom moved.", "The crystal has an inversion, which with time reversal keeps every level twofold, so no band's spins are split.", "The remaining notes are on the crystal's structure and ground state.", "The gap in r²SCAN is typically 20 to 30% too narrow, by our tests.", "With spin–orbit coupling a gap in r²SCAN is usually too narrow, so it needn't be nearer the real one than the gap without."], "structure": {"cell": {"a": 11.465, "c": 13.835}, "sites": [["Na", "6a", 0, 0, 0.25], ["Sr", "18e", 0.3735, 0, 0.25], ["Ta", "6b", 0, 0, 0], ["S", "36f", 0.0292, 0.1878, 0.3967]], "relaxed_in": "r²SCAN", "starting_structure": "a guess, made by putting other elements into another crystal's structure, and relaxing or resizing it with learned potentials"}, "values": {"r²SCAN_gap_without_the_coupling_eV": 1.64, "r²SCAN_gap_with_the_coupling_eV": 1.49, "valence_top_at": "Γ", "conduction_bottom_at": "Γ", "valence_spin_splitting_meV": 0, "valence_spin_splitting_coefficient_α_eV_Å": 0, "conduction_spin_splitting_meV": 0, "conduction_spin_splitting_coefficient_α_eV_Å": 0}, "ground_state": {"method": "r²SCAN", "program": "dft", "energy_above_hull_meV_per_atom": 6, "magnetic_order": "none"}, "notes_on_the_results": {"notes": ["Without the coupling, neither edge is a threefold level that lies clear of the other bands, so no split-off energy is given."]}, "run_times": {"this_property": ["r²SCAN+SOC single point with band energies (22 atoms, 3×3×3 k-mesh, with a search for the band edges over many further k-points): 8 s on 16 vCPUs (AMD EPYC)."]}}